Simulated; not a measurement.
{"formula": "NaAcS2", "space_group": "I4_1/amd", "property": "effective masses", "method": {"name": "r²SCAN+rVV10 without spin–orbit coupling or phonons, as the bare bands' conductivity masses, averaged over each edge's carriers at 300 K", "program": "The DFT code and BoltzTraP2 26.3.1", "known_error": "In our tests against HSE06 with spin–orbit coupling, r²SCAN's mean masses were 8% off for the electrons of 12 semiconductors and 13% off for the holes of nine, which were mostly too light."}, "notes": ["A carrier's mass is the harmonic mean over directions.", "The distance to the next band is the least at one k-point, among the states within 0.1 eV of the edge.", "Spin–orbit coupling on its heavy atoms can change the masses markedly.", "Coordinates of k are in the reciprocal axes of the conventional cell.", "The remaining notes are on the crystal's structure and ground state.", "The gap in r²SCAN+rVV10 is typically 20 to 30% too narrow, by our tests."], "caution": "Some of these results are doubtful; see the notes after them.", "values": {"electron_mass_mₑ": 0.72, "electron_masses_by_direction_mₑ": {"in the ab plane": 0.88, "along c": 0.52}, "electron_density_of_states_mass_mₑ": 1.4, "effective_density_of_conduction_states_at_300_K_per_cm3": 4.2e+19, "conduction_bottom_at": "zone-boundary point k = (0, 0, 1)", "distance_to_the_next_conduction_band_eV": 0.0, "hole_mass_mₑ": 1.6, "hole_masses_by_direction_mₑ": {"in the ab plane": 1.1, "along c": 5.9}, "hole_density_of_states_mass_mₑ": 4.3, "effective_density_of_valence_states_at_300_K_per_cm3": 2.3e+20, "valence_top_at": "near k = (0.48, 0.48, 0)", "distance_to_the_next_valence_band_eV": 0.0}, "structure": {"origin_choice": 2, "cell": {"a": 5.947, "c": 12.325}, "sites": [["Na", "4a", 0, 0.75, 0.125], ["Ac", "4b", 0, 0.25, 0.375], ["S", "8e", 0, 0.25, 0.133]], "relaxed_in": "r²SCAN+rVV10", "starting_structure": "a calculated one, made by putting other elements into a structure from the Materials Project or the Crystallography Open Database and relaxing it with the learned potential PET-OMat"}, "ground_state": {"method": "r²SCAN+rVV10", "program": "dft", "energy_above_hull_meV_per_atom": 0, "magnetic_order": "none"}, "notes_on_the_results": {"notes": ["Two bands meet at the conduction bottom, to within 5 meV.", "With spin–orbit coupling the valence top is at Γ, so the holes' masses may differ from these.", "The remaining notes are on the crystal's structure and ground state.", "Only estimates put some other structures of this formula higher, so one may still be lower. They rest partly on a stored DFT result in the DFT code's r²SCAN, shifted by a fit to the scale of the DFT code's r²SCAN+rVV10, and partly on a structure that a learned potential relaxed, and DFT didn't."]}, "run_times": {"this_property": ["r²SCAN+rVV10 single point with band energies, 2 runs (8 atoms, 75 k-points): 20 s (bands at 1 k-point) and 28 s (bands at 30 k-points) on 4 vCPUs (Intel Xeon).", "r²SCAN+rVV10 single point with band energies, 5 runs (8 atoms, 75 k-points): from 8 s (bands at 182 k-points) to 22 s (bands at 320 k-points) on 16 vCPUs, summing to 73 s.", "BoltzTraP2, band interpolation and Boltzmann transport (8 atoms, 9 bands, 664 irreducible k-points): 17 s on 4 vCPUs (AMD EPYC).", "Together these used 24 vCPU-minutes."]}}